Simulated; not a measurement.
{"formula": "La2HfIn9", "space_group": "P4/mmm", "property": "plasma frequency and Fermi velocity", "method": {"name": "r²SCAN", "program": "The DFT code and BoltzTraP2 26.3.1", "known_error": "In our tests on 28 metals, its plasma frequencies missed the measured ones by 13% in the median and were mostly too high, most of all in the magnets Fe and FeSn, at 1.7 and 2.6 times the measured."}, "notes": ["BoltzTraP2 interpolated the bands from 2940 irreducible k-points. The sums over the Fermi surface are at 300 K, without spin–orbit coupling. The plasma frequency is Drude's, unscreened. All electrons are taken to have one mean free path λ, which isn't calculated. Correlations that make electrons heavier are left out."], "values": {"plasma_frequency_eV": 4.28, "rms_fermi_velocity_1e5_m_per_s": 6.87, "resistivity_times_mean_free_path_1e-16_ohm_m2": 20.4, "lowest_plasma_frequency_eV": 3.97, "highest_plasma_frequency_eV": 4.43, "resistivity_times_mean_free_path_along_best_axis_1e-16_ohm_m2": 19.0, "resistivity_times_mean_free_path_along_worst_axis_1e-16_ohm_m2": 24.0}, "structure": {"cell": {"a": 4.684, "c": 13.886}, "sites": [["La", "2g", 0, 0, 0.3236], ["Hf", "1a", 0, 0, 0], ["In", "1c", 0.5, 0.5, 0], ["In", "2e", 0, 0.5, 0.5], ["In", "2h", 0.5, 0.5, 0.33], ["In", "4i", 0, 0.5, 0.1524]], "relaxed_in": "r²SCAN", "starting_structure": "a calculated one, made by putting other elements into a structure from the Materials Project or the Crystallography Open Database and relaxing it with the learned potential PET-OMat"}, "ground_state": {"method": "r²SCAN", "program": "dft", "energy_above_hull_meV_per_atom": 32, "magnetic_order": "none"}, "notes_on_the_results": {"notes": ["The plasma frequency is 4.43 eV in the ab plane and 3.97 along c, with a root mean square of 4.28. On their own k-mesh, these sums have 0.38 states per eV and atom at the Fermi level.", "The resistivity times λ is 19.0 × 10⁻¹⁶ Ω m² in the ab plane and 24.0 along c, with a harmonic mean of 20.4."]}, "run_times": {"this_property": ["r²SCAN single point with band energies (12 atoms, 144 k-points, bands at 40 k-points): 25 s on 4 vCPUs (AMD EPYC).", "r²SCAN single point with band energies, 11 runs (12 atoms, 144 k-points): from 11 s (bands at 84 k-points) to 78 s (bands at 1,470 k-points) on 16 vCPUs (AMD EPYC), summing to 7.9 min.", "BoltzTraP2, band interpolation and Boltzmann transport, 6 runs (12 atoms, 6 bands): from 6 s (40 irreducible k-points) to 88 s (2,940 irreducible k-points) on 4 vCPUs (AMD EPYC), summing to 2.2 min.", "Together these used 2.3 vCPU-hours."]}}